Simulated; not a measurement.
{"formula": "Zn5Ga7", "space_group": "C2/m", "property": "relaxed structure and formation energy", "method": {"name": "r²SCAN", "program": "our DFT code", "known_error": "On alloys and other crystals with few anions or none in our tests, it missed measured formation enthalpies by 0.05 eV per atom and volumes by 1.5% on average. Its competing phases and elements may have used any of our builds. Put on one zero, their energies agreed within 0.13 meV per atom in nine of ten, but about one magnetic run in fifty ended in another state."}, "notes": ["A learned potential took the relaxation's first steps, and DFT finished it. No distortion of lower symmetry was looked for, except any that an order of spins or orbitals brings, so the crystal may be unstable against one.", "The hull is built from a list of measured and predicted phases of these elements, in the same method. Most of those were relaxed by a learned potential and then loosely by DFT, which in a few left the potential's cell as it was.", "The states at the Fermi level are averaged over about 0.1 eV.", "A label such as Zn1 counts that element's sites, in the structure's order.", "The formation energy is relative to hcp Zn and α-Ga.", "Our list of phases has no other structure of this formula, so none was compared."], "values": {"formation_energy_eV_per_atom": 0.109, "energy_above_hull_meV_per_atom": 109, "cohesive_energy_eV_per_atom": 2.16, "band_gap_eV": 0.0, "states_at_fermi_level_per_eV_per_atom": 0.32, "unenhanced_sommerfeld_coefficient_mJ_per_K2_per_mol_of_atoms": 0.75, "density_g_per_cm3": 6.96, "volume_Å3_per_atom": 16.2, "magnetic_order": "none", "dimensions_of_bonding": 3, "is_polar": false, "nearest_neighbours_Å": {"Zn–Ga": 2.65}, "neighbours": {"Zn1": "10 Ga (8 at 2.84 and 2 at 2.85 Å) and 2 Zn at 2.87 Å [cuboctahedron]", "Zn2": "7 Ga at 2.65 to 2.95 Å and 5 Zn (2 at 2.76, 2 at 2.83 and 1 at 2.85 Å) [cuboctahedron]", "Zn3": "8 Ga at 2.74 to 2.90 Å and 4 Zn (2 at 2.83, 1 at 2.85 and 1 at 2.87 Å) [cuboctahedron]", "Ga1": "6 Zn (2 at 2.74 and 4 at 2.89 Å) and 6 Ga (4 at 2.79 and 2 at 3.01 Å) [cuboctahedron]", "Ga2 and Ga3": "5 Zn at 2.72 to 2.95 Å and 7 Ga at 2.78 to 2.98 Å [cuboctahedron]", "Ga4": "7 Zn at 2.65 to 2.84 Å and 5 Ga at 2.78 to 3.01 Å [cuboctahedron]"}, "lowest_mixture_of_other_formulas": [{"formula": "Ga", "share_of_atoms": 0.583}, {"formula": "Zn", "share_of_atoms": 0.417}], "energy_above_that_mixture_meV_per_atom": 109}, "structure": {"cell": {"a": 12.101, "b": 4.02, "c": 9.041, "beta": 117.86}, "sites": [["Zn", "2a", 0, 0, 0], ["Zn", "4i", 0.1712, 0, 0.4987], ["Zn", "4i", 0.2568, 0, 0.2534], ["Ga", "2d", 0, 0.5, 0.5], ["Ga", "4i", 0.0722, 0, 0.7416], ["Ga", "4i", 0.3375, 0, 0.0077], ["Ga", "4i", 0.4017, 0, 0.7501]], "relaxed_in": "r²SCAN", "before_relaxation": {"source": "a calculated one from the Alexandria database", "space_group": "C2/m", "cell": {"a": 12.063, "b": 4.218, "c": 8.921, "beta": 114.63}, "sites": [["Zn", "2a", 0, 0, 0], ["Zn", "4i", 0.1735, 0, 0.502], ["Zn", "4i", 0.2482, 0, 0.2538], ["Ga", "2d", 0, 0.5, 0.5], ["Ga", "4i", 0.081, 0, 0.7397], ["Ga", "4i", 0.336, 0, 0.0097], ["Ga", "4i", 0.4105, 0, 0.7504]]}}, "repeats": [{"of": "relaxation and ground state", "report": ["VASP relaxed Zn₅Ga₇ again in r²SCAN, from our DFT code's structure but with its own starting spins, with VASP's own PAW files and energies of the elements. Our DFT code's values are in brackets.", "It has space group C2/m, with a = 11.847 Å (12.101 Å), b = 3.987 Å (4.020 Å), c = 9.207 Å (9.041 Å), β = 116.14° (117.86°), and no atom shifted by more than 0.188 Å within the cell.", "Formation energy: 0.110 eV per atom (0.109).", "Volume: 16.27 Å³ per atom (16.20).", "Gap: 0.00 eV (0.00)."], "run_times": {"this_calculation": ["The learned potential PET-OMat, finite-difference Hessian to precondition DFT's relaxation, 2 runs (12 atoms): 10 to 12 s each on 4 vCPUs (AMD EPYC)."]}}], "notes_on_the_results": {"notes": ["The relaxed crystal is itself among the listed phases, one from Alexandria.", "No lower state came from starting with parallel spins."]}, "run_times": {"relaxation_and_ground_state": ["The learned potential PET-MAD, first guess at the structure, which DFT may not use (12 atoms): 13 s on 4 vCPUs (AMD EPYC).", "Our DFT code, r²SCAN single point, 2 runs (12 atoms): 11 s (200 k-points, light settings) and 13 s (54 k-points, spin-polarised) on 4 vCPUs (AMD EPYC).", "Our DFT code, r²SCAN single point, 3 runs (12 atoms): from 8 s (200 k-points, spin-polarised, light settings) to 11 s (480 k-points) on 16 vCPUs (AMD EPYC), summing to 29 s.", "Our DFT code, r²SCAN relaxation, 2 runs (12 atoms): 16 s (216 k-points, 7 steps) and 34 s (480 k-points, 9 steps) on 16 vCPUs (AMD EPYC).", "Our DFT code, r²SCAN single point with band energies (12 atoms, 240 k-points, bands at 314 k-points): 20 s on 16 vCPUs (AMD EPYC).", "Together these used 29 vCPU-minutes."]}}